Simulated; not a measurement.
{"formula": "Na2HgGe2S6", "space_group": "Cc", "property": "relaxed structure and formation energy", "method": {"name": "r²SCAN", "program": "dft", "known_error": "On compounds other than oxides and halides in our tests, it missed measured formation enthalpies by 0.06 eV per atom and volumes by 1.6% on average. Its competing phases and elements may have used any of our builds. Put on one zero, their energies agreed within 0.13 meV per atom in nine of ten, but about one magnetic run in fifty ended in another state."}, "notes": ["A learned potential took the relaxation's first steps, and DFT finished it. No distortion of lower symmetry was looked for, except any that an order of spins or orbitals brings, so the crystal may be unstable against one.", "The values with spin–orbit coupling rest on a further run, with no atom moved. All the others leave it out.", "The hull is built from a list of measured and predicted phases of these elements, in the same method. Most of those were relaxed by a learned potential and then loosely by DFT, which in a few left the potential's cell as it was.", "A label such as Na1 counts that element's sites, in the structure's order.", "Our list of phases has no other structure of this formula, so none was compared.", "The gap in r²SCAN is typically 20 to 30% too narrow, by our tests."], "structure": {"cell": {"a": 7.329, "b": 12.736, "c": 11.669, "beta": 98.82}, "sites": [["Na", "4a", 0, 0.0107, 0], ["Na", "4a", 0.1082, 0.3004, 0.6392], ["Hg", "4a", 0.1686, 0.2501, 0.2887], ["Ge", "4a", 0.0418, 0.3617, 0.0136], ["Ge", "4a", 0.3566, 0.0237, 0.7657], ["S", "4a", 0.0948, 0.0544, 0.2759], ["S", "4a", 0.1128, 0.4334, 0.8492], ["S", "4a", 0.3058, 0.3426, 0.1274], ["S", "4a", 0.3471, 0.1857, 0.8193], ["S", "4a", 0.371, 0.2798, 0.4877], ["S", "4a", 0.391, 0.0008, 0.0774]], "relaxed_in": "r²SCAN", "before_relaxation": {"source": "a guess, made by putting other elements into another crystal's structure, and relaxing or resizing it with learned potentials", "space_group": "Cc", "cell": {"a": 7.353, "b": 12.716, "c": 11.654, "beta": 98.89}, "sites": [["Na", "4a", 0, 0.0104, 0], ["Na", "4a", 0.1068, 0.2998, 0.6373], ["Hg", "4a", 0.1663, 0.2494, 0.2864], ["Ge", "4a", 0.0403, 0.362, 0.0112], ["Ge", "4a", 0.3541, 0.0232, 0.7634], ["S", "4a", 0.0916, 0.0538, 0.2733], ["S", "4a", 0.1105, 0.4334, 0.8467], ["S", "4a", 0.3031, 0.343, 0.1258], ["S", "4a", 0.3462, 0.1853, 0.8177], ["S", "4a", 0.3706, 0.2798, 0.4854], ["S", "4a", 0.3896, 0.0012, 0.0751]]}}, "values": {"formation_energy_eV_per_atom": -0.709, "energy_above_hull_meV_per_atom": 2, "cohesive_energy_eV_per_atom": 3.26, "band_gap_eV": 2.43, "gap_is_direct": true, "least_direct_gap_eV": 2.43, "density_g_per_cm3": 3.61, "volume_Å3_per_atom": 24.46, "magnetic_order": "none", "formation_energy_with_spin_orbit_eV_per_atom": -0.712, "band_gap_with_spin_orbit_eV": 2.43, "least_direct_gap_with_spin_orbit_eV": 2.43, "dimensions_of_bonding": 3, "is_polar": true, "nearest_neighbours_Å": {"Ge–S": 2.16, "Hg–S": 2.55, "Na–S": 2.82}, "neighbours": {"Na1": "6 S at 2.83 to 3.25 Å", "Na2": "5 S at 2.82 to 3.02 Å", "Hg": "4 S (2 at 2.55, 1 at 2.57 and 1 at 2.58 Å) [HgS₄ tetrahedron, angles 97 to 121°]", "Ge1 and Ge2": "4 S at 2.16 to 2.29 Å [GeS₄ tetrahedron, angles 98 to 115°]", "S1 and S3": "1 Ge at 2.18 to 2.19 Å, 1 Hg at 2.55 Å and 2 Na at 2.86 to 3.24 Å", "S2 and S6": "2 Ge at 2.26 to 2.29 Å (107 to 110° apart) and 2 Na at 2.87 to 3.25 Å", "S4": "1 Ge at 2.16 Å, 1 Hg at 2.57 Å (Ge–S–Hg 101°) and 1 Na at 2.91 Å", "S5": "1 Ge at 2.19 Å, 1 Hg at 2.58 Å and 2 Na at 2.82 and 2.83 Å"}, "shortest_distances_of_other_pairs_Å": {"Hg–Ge": 3.5, "Ge–Ge": 3.64, "Na–Ge": 3.76, "Na–Hg": 3.94}, "lowest_mixture_of_other_formulas": [{"formula": "Na2Ge2S5", "space_group": "Pna2_1", "share_of_atoms": 0.818, "formation_energy_eV_per_atom": -0.816, "structure_is_by_analogy": true}, {"formula": "HgS", "space_group": "P3_221", "share_of_atoms": 0.182, "formation_energy_eV_per_atom": -0.24, "structure_is_from": "the Materials Project"}], "energy_above_that_mixture_meV_per_atom": 2}, "notes_on_the_results": {"notes": ["Through its 6 S, Na1 shares edges with 2 Ge, and corners with 6 Na (Na–S–Na 93 to 143°), 4 Hg and 4 Ge. Through its 5 S, Na2 shares an edge with 1 Ge, and corners with 4 Na (Na–S–Na 93 to 121°), 3 Hg and 5 Ge. Through its 4 S, Hg shares corners with 7 Na and 4 Ge. Through its 4 S, Ge1 shares an edge with 1 Na, and corners with 6 Na, 2 Hg and 2 Ge (Ge–S–Ge 107 to 110°). Through its 4 S, Ge2 shares edges with 2 Na, and corners with 3 Na, 2 Hg and 2 Ge (Ge–S–Ge 107 to 110°).", "The formation energy is relative to bcc Na, solid Hg, diamond Ge and orthorhombic S₈.", "The Na₂Ge₂S₅ in the mixture lies 7 meV per atom below a measured form, which is in space group Cmcm (COD 1538474).", "The relaxed crystal is itself among the listed phases, one built by analogy with a form of Na₂CdGe₂S₆.", "No moments survive from a start with parallel spins.", "The band gap is direct, at Γ."]}, "run_times": {"relaxation_and_ground_state": ["The learned potential PET-MAD, first guess at the structure, which DFT may not use (22 atoms): 13 s on 4 vCPUs (AMD EPYC).", "r²SCAN single point, 2 runs (22 atoms): 20 s (24 k-points, spin-polarised) and 24 s (75 k-points) on 16 vCPUs (Intel Xeon).", "r²SCAN single point (22 atoms, 12 k-points): 19 s on 4 vCPUs (Intel Xeon).", "r²SCAN relaxation (22 atoms, 24 k-points, 6 steps): 21 s on 16 vCPUs (Intel Xeon).", "r²SCAN single point with band energies, 2 runs (22 atoms, 24 k-points): 14 s (bands at 15 k-points) and 33 s (bands at 53 k-points) on 16 vCPUs (Intel Xeon).", "r²SCAN+SOC single point with band energies (22 atoms, 12 k-points, bands at 12 k-points): 39 s on 16 vCPUs (Intel Xeon).", "Together these used 42 vCPU-minutes."]}}